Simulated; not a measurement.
{"formula": "SrLaON", "space_group": "P4/mmm", "property": "relaxed structure and formation energy", "method": {"name": "r²SCAN", "program": "dft", "known_error": "On compounds other than oxides and halides in our tests, it missed measured formation enthalpies by 0.06 eV per atom and volumes by 1.6% on average. Its competing phases and elements may have used any of our builds. Put on one zero, their energies agreed within 0.13 meV per atom in nine of ten, but about one magnetic run in fifty ended in another state."}, "notes": ["A learned potential took the relaxation's first steps, and DFT finished it. No distortion of lower symmetry was looked for, except any that an order of spins or orbitals brings, so the crystal may be unstable against one.", "The hull is built from a list of measured and predicted phases of these elements, in the same method. Most of those were relaxed by a learned potential and then loosely by DFT, which in a few left the potential's cell as it was.", "Our list of phases has no other structure of this formula, so none was compared."], "caution": "Some of these results are doubtful; see the notes after them.", "structure": {"cell": {"a": 3.692, "c": 5.273}, "sites": [["Sr", "1a", 0, 0, 0], ["La", "1d", 0.5, 0.5, 0.5], ["O", "1c", 0.5, 0.5, 0], ["N", "1b", 0, 0, 0.5]], "relaxed_in": "r²SCAN", "before_relaxation": {"source": "a calculated one from the Open Quantum Materials Database", "space_group": "P4/mmm", "cell": {"a": 3.68, "c": 5.252}, "sites": [["Sr", "1a", 0, 0, 0], ["La", "1d", 0.5, 0.5, 0.5], ["O", "1c", 0.5, 0.5, 0], ["N", "1b", 0, 0, 0.5]]}}, "values": {"formation_energy_eV_per_atom": -2.212, "energy_above_hull_meV_per_atom": 41, "cohesive_energy_eV_per_atom": 5.55, "band_gap_eV": 0.57, "gap_is_direct": false, "least_direct_gap_eV": 0.71, "density_g_per_cm3": 5.93, "volume_Å3_per_atom": 17.97, "magnetic_order": "none", "dimensions_of_bonding": 3, "is_polar": false, "nearest_neighbours_Å": {"La–N": 2.61, "Sr–O": 2.61}, "neighbours": {"Sr": "4 O at 2.61 Å and 2 N at 2.64 Å [SrO₄N₂ octahedron]", "La": "4 N at 2.61 Å and 2 O at 2.64 Å [LaN₄O₂ octahedron]", "O": "4 Sr at 2.61 Å and 2 La at 2.64 Å", "N": "4 La at 2.61 Å and 2 Sr at 2.64 Å"}, "shortest_distances_of_other_pairs_Å": {"Sr–Sr": 3.69, "La–La": 3.69, "Sr–La": 3.71}, "lowest_mixture_of_other_formulas": [{"formula": "LaN", "space_group": "I4mm", "share_of_atoms": 0.5, "formation_energy_eV_per_atom": -1.531, "structure_is_from": "our own calculations"}, {"formula": "SrO", "space_group": "Fm-3m", "share_of_atoms": 0.5, "formation_energy_eV_per_atom": -2.976, "structure_is_from": "the Materials Project"}], "energy_above_that_mixture_meV_per_atom": 41}, "notes_on_the_results": {"notes": ["With a gap as narrow as this crystal's, r²SCAN can put the wrong valley lowest, as it does in Ge.", "Through its 4 O and 2 N, Sr shares edges with 4 Sr and 8 La, and corners with 6 Sr (Sr–O/N–Sr 180°). Through its 2 O and 4 N, La shares edges with 8 Sr and 4 La, and corners with 6 La (La–N/O–La 180°).", "The formation energy is relative to fcc Sr (ferromagnetic in r²SCAN, unlike the real metal; the moments lower that metal by about 8 meV per Sr atom), double hcp La, O₂ molecules and N₂ molecules.", "The LaN in the mixture lies 12 meV per atom below a measured form, which is in space group Fm-3m (COD 1537959).", "No moments survive from a start with parallel spins.", "The band gap is indirect, from M to Γ. The least direct gap lies at M.", "At its size, the gap in r²SCAN is typically 20 to 40% too narrow, by our tests, and can be under half the real one."]}, "run_times": {"relaxation_and_ground_state": ["The learned potential PET-MAD, first guess at the structure, which DFT may not use (4 atoms): 10 s on 4 vCPUs (Intel Xeon).", "r²SCAN single point, 3 runs (4 atoms): from 6 s (108 k-points, spin-polarised) to 7 s (490 k-points) on 4 vCPUs (AMD EPYC), summing to 19 s.", "r²SCAN relaxation (4 atoms, 256 k-points, 5 steps): 7 s on 4 vCPUs (AMD EPYC).", "r²SCAN single point with band energies, 2 runs (4 atoms, 294 k-points): 6 s (bands at 6 k-points) and 7 s (bands at 158 k-points) on 4 vCPUs (AMD EPYC).", "Together these used 3.3 vCPU-minutes."]}}